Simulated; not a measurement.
{"film": "amorphous In–Zn oxide (In:Zn = 1:1)", "defect": "one added H", "method": "Plane-wave PAW DFT in VASP 6.6.1, with the potentials In_d, Ga_d_GW, Zn, O and H, at 450 eV, in a periodic amorphous cell of about 72 metal atoms, made self-consistent at the one k-point (¼, ¼, ¼). Each run begins with a rough one in PBEsol, which in a charged cell gives a BRMIX warning, as it starts from neutral atoms. Every run is a single point at a structure that r²SCAN relaxed in our DFT code, in a cell that a learned potential had quenched. A defect's structure is a minimum from a search about one site. It needn't be the lowest there, nor its charge the stable one. The cell has one defect for about 100 O, and a uniform background cancels any charge. Its O are matched to the perfect film's by the least movement, which also names any vacant site, and a distance from the defect is from the nearest of that site and its H. r²SCAN and LAK are meta-GGAs, and HSE06 is a screened hybrid. A hyperfine coupling, as ESR or ENDOR sees it, is between the cell's one unpaired electron and a nucleus, with the atoms at rest, scalar relativity and no spin–orbit coupling. It has an isotropic (Fermi contact) part and a dipolar one, and its principal values include both. The core's polarisation is included for O, and left out for the metals. The nuclear g-factors are 5.586 for ¹H, −0.758 for ¹⁷O, 1.231 for ¹¹⁵In, 1.344 for ⁶⁹Ga and 0.350 for ⁶⁷Zn, from PySCF's table. An atom's spin is that within its own sphere, so the atoms' spins add up to less than one, and H's small sphere holds only about 37% of a neutral H atom's. The spread is the share of the atoms over which the spin lies, by the participation ratio of their spins' sizes. The pattern's standard deviation is that in field of all the ESR lines together, resolved splittings included, from the couplings of all the cell's In, Ga and H, taken as those isotopes, over all directions, at a g of 2 and in a much greater field. It isn't one line's width, and where one nucleus gives most of it, ESR may see separate lines. In, Ga and Zn count as bonded to O within 2.65, 2.35 and 2.5 Å, and to H within 2.45, 2.2 and 2.25, and H to O within 1.3.", "film's_making": "The film is modelled by 7 cubic, periodic and stoichiometric cells of 162 atoms, with no surface and no hydrogen of their own. A learned potential cooled each from a melt, at 10 K/ps from 1,900 to 700 K, at no pressure. 5 more of this film's cells were dropped for beginning to crystallise. r²SCAN relaxed the cells to zero pressure, though a cube keeps a shear stress of about 1 GPa, and aged them: it put a vacancy (neutral, and +2) or a proton at each O, or a hydride beside each metal atom, relaxed, undid that and relaxed again, and kept any form that was over 0.04 eV lower with no O–O or metal–metal bond. A wider search can still find lower ones. A sputtered or ALD film isn't made so, and its structure may differ.", "known_errors": "Such a form is almost never the stable one, and many sites have none. Of about 2,100, 99% lay over the mean of the two neighbouring charges in HSE06, and a neutral H atom by 1.7 to 3.2 eV. In eight small radicals in r²SCAN, each element's largest principal values were on average within 3% of those of PySCF with all electrons. In another, whose spin lies in a p orbital of O, r²SCAN's isotropic part there was 50% too large, and HSE06's 4%. At a Zn with spin in its d shell, the core's term that is left out can exceed the isotropic coupling. In six defects' cells in r²SCAN, four k-points moved the largest isotropic coupling by at most 3%, though in three the gap closed, so a larger cell, which wasn't tried, might not hold the electron so. LAK's and HSE06's values are at r²SCAN's structure, and would differ at their own. No second code has repeated a film.", "lab_check": "Against the largest principal values at ten nuclei, of interstitial Zn in ZnSe, H in CaF₂, muonium in MgO and the radicals ZnH, GaO and InO, HSE06's median miss was 5%, with eight within 30%, which passes our bars of 15% and three quarters. r²SCAN's was 5%, and LAK's 6%. But the only Ga and In among them, in GaO and InO, were 46 and 68% too small in HSE06, 30 and 44% in r²SCAN, and 10 and 12% in LAK. We found no measured coupling of a vacancy, or in a film.", "series": "Hyperfine couplings: added H atoms in amorphous In–Zn oxide (In:Zn = 1:1)", "cell": {"name": "cell 5, site 105", "atoms_with_no_defect": "In36 Zn36 O90", "side_Å": 12.79, "film's_density_g/cm³": 6.32}, "charge": "0", "hydrogen_is": "H on metal", "electrons": "one fewer than O²⁻, OH⁻, H⁻ and H₂ need, as with a neutral H atom or a hole on O", "spin's_spread": {"r²SCAN": 0.044, "LAK": 0.044, "HSE06": 0.036}, "atom_with_the_most_spin_in_its_sphere": {"r²SCAN": "H 162", "LAK": "H 162", "HSE06": "H 162"}, "nuclei,_which_are_any_H_and_the_atoms_with_the_most_spin_or_contact_density": [{"nucleus": "¹H of atom 162", "neighbours_(and_how_many_O_each_metal_has)": "Zn at 1.76 Å (4 O), Zn at 1.85 Å (4 O); nearest O at 2.41 and 2.43 Å", "spin_in_s,_p_and_d": {"r²SCAN": "0.210 0.000 0.000", "LAK": "0.208 0.000 0.000", "HSE06": "0.242 0.000 0.000"}, "isotropic_coupling_MHz": {"HSE06": 920}, "principal_values_MHz": {"HSE06": [919, 920, 922]}}, {"nucleus": "¹⁷O of atom 147", "neighbours_(and_how_many_O_each_metal_has)": "Zn at 1.93 Å (4 O), Zn at 1.94 Å (4 O), Zn at 1.97 Å (4 O), Zn at 1.98 Å (5 O)", "from_the_defect_Å": 2.41, "in_the_perfect_film": "Zn at 1.92 Å (4 O), Zn at 1.92 Å (4 O), Zn at 1.96 Å (4 O), Zn at 2.01 Å (5 O)", "moved_from_there_Å": 0.14, "spin_in_s,_p_and_d": {"r²SCAN": "0.006 0.131 0.000", "LAK": "0.006 0.137 0.000", "HSE06": "0.007 0.138 0.000"}, "isotropic_coupling_MHz": {"HSE06": -48}, "principal_values_MHz": {"HSE06": [-21, -21, -100]}}, {"nucleus": "¹⁷O of atom 106", "neighbours_(and_how_many_O_each_metal_has)": "Zn at 1.92 Å (4 O), In at 2.20 Å (6 O), In at 2.24 Å (6 O), In at 2.24 Å (6 O)", "from_the_defect_Å": 2.43, "in_the_perfect_film": "Zn at 1.89 Å (4 O), In at 2.22 Å (6 O), In at 2.23 Å (6 O), In at 2.23 Å (6 O)", "moved_from_there_Å": 0.06, "spin_in_s,_p_and_d": {"r²SCAN": "0.005 0.093 0.000", "LAK": "0.005 0.097 0.000", "HSE06": "0.005 0.092 0.000"}, "isotropic_coupling_MHz": {"HSE06": -39.7}, "principal_values_MHz": {"HSE06": [-22.3, -22.5, -74.4]}}, {"nucleus": "⁶⁷Zn of atom 61", "neighbours": "O at 1.92, 1.97, 2.00 and 2.12 Å; H at 1.76 Å; nearest metal Zn at 2.88 Å", "from_the_defect_Å": 1.76, "in_the_perfect_film": "O at 1.89, 1.92, 1.98 and 2.08 Å; nearest metal Zn at 2.85 Å", "moved_from_there_Å": 0.12, "spin_in_s,_p_and_d": {"r²SCAN": "-0.013 0.001 0.084", "LAK": "-0.014 -0.002 0.089", "HSE06": "-0.014 0.003 0.075"}, "isotropic_coupling_MHz": {"HSE06": -65.1}, "principal_values_MHz": {"HSE06": [-54.5, -58.2, -82.5]}}, {"nucleus": "⁶⁷Zn of atom 69", "neighbours": "O at 1.88, 1.90, 1.94 and 2.22 Å; H at 1.85 Å; nearest metal Zn at 2.88 Å", "from_the_defect_Å": 1.85, "in_the_perfect_film": "O at 1.87, 1.90, 1.92 and 2.11 Å; nearest metal Zn at 2.93 Å", "moved_from_there_Å": 0.15, "spin_in_s,_p_and_d": {"r²SCAN": "-0.010 0.001 0.061", "LAK": "-0.010 0.000 0.065", "HSE06": "-0.010 0.003 0.052"}, "isotropic_coupling_MHz": {"HSE06": -46.0}, "principal_values_MHz": {"HSE06": [-30.6, -51.2, -56.2]}}, {"nucleus": "⁶⁷Zn of atom 43", "from_the_defect_Å": 3.72, "moved_from_there_Å": 0.04, "spin_in_s,_p_and_d": {"r²SCAN": "-0.001 0.000 0.005", "LAK": "-0.001 0.000 0.005", "HSE06": "-0.001 0.000 0.003"}, "isotropic_coupling_MHz": {"HSE06": -5.2}, "principal_values_MHz": {"HSE06": [-4.3, -5.4, -5.9]}}, {"nucleus": "¹¹⁵In of atom 1", "neighbours": "O at 2.07, 2.16, 2.20, 2.24, 2.24 and 2.49 Å; nearest metal Zn at 2.89 Å", "from_the_defect_Å": 3.56, "in_the_perfect_film": "O at 2.08, 2.15, 2.21, 2.22, 2.24 and 2.47 Å; nearest metal Zn at 2.90 Å", "moved_from_there_Å": 0.03, "spin_in_s,_p_and_d": {"r²SCAN": "-0.001 -0.001 0.000", "LAK": "-0.001 -0.001 0.000", "HSE06": "-0.001 -0.001 0.000"}, "isotropic_coupling_MHz": {"HSE06": -23.8}, "principal_values_MHz": {"HSE06": [-23.5, -23.8, -24.1]}}], "ESR_pattern's_standard_deviation_mT": {"whole": {"r²SCAN": 15.0, "LAK": 14.8, "HSE06": 16.8}, "without_the_nucleus_that_adds_most": {"r²SCAN": 3.7, "LAK": 4.0, "HSE06": 3.5}}, "run_times": ["r²SCAN single point with spin, and hyperfine couplings, in VASP (163 atoms): 1,262 s on 16 vCPUs (Intel Xeon).", "LAK single point with spin, and hyperfine couplings, in VASP (163 atoms): 2,716 s on 16 vCPUs (Intel Xeon).", "HSE06 single point with spin, and hyperfine couplings, in VASP (163 atoms): 3,538 s on 32 vCPUs (AMD EPYC)."]}